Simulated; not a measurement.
{"formula": "RhIrPdPt", "space_group": "R3m", "property": "relaxed structure and formation energy", "method": {"name": "r²SCAN", "program": "our DFT code", "known_error": "On alloys and other crystals with few anions or none in our tests, it missed measured formation enthalpies by 0.05 eV per atom and volumes by 1.5% on average. Its competing phases and elements may have used any of our builds. Put on one zero, their energies agreed within 0.13 meV per atom in nine of ten, but about one magnetic run in fifty ended in another state."}, "notes": ["A learned potential took the relaxation's first steps, and DFT finished it. No distortion of lower symmetry was looked for, except any that an order of spins or orbitals brings, so the crystal may be unstable against one.", "The values with spin–orbit coupling rest on a further run, with no atom moved. All the others leave it out. In our tests on six compounds, our DFT code and VASP differed by 0.01 eV per atom on average in the coupling's effect on the formation energy.", "The hull is built from a list of measured and predicted phases of these elements, in the same method. Most of those were relaxed by a learned potential and then loosely by DFT, which in a few left the potential's cell as it was.", "In our tests the cohesive energies of 22 transition metals missed by 0.4 eV per atom on average, and a compound carries its elements' errors in proportion.", "The states at the Fermi level are averaged over about 0.1 eV.", "Our list of phases has no other structure of this formula, so none was compared."], "values": {"formation_energy_eV_per_atom": 0.021, "energy_above_hull_meV_per_atom": 60, "cohesive_energy_eV_per_atom": 5.56, "band_gap_eV": 0.0, "states_at_fermi_level_per_eV_per_atom": 1.29, "unenhanced_sommerfeld_coefficient_mJ_per_K2_per_mol_of_atoms": 3.04, "density_g_per_cm3": 17.04, "volume_Å3_per_atom": 14.54, "magnetic_order": "none", "formation_energy_with_spin_orbit_eV_per_atom": 0.011, "band_gap_with_spin_orbit_eV": 0.0, "states_at_fermi_level_with_spin_orbit_per_eV_per_atom": 1.22, "dimensions_of_bonding": 3, "is_polar": true, "nearest_neighbours_Å": {"Rh–Ir": 2.64, "Pd–Pd": 2.73, "Pt–Pt": 2.73}, "neighbours": {"Rh": "3 Ir at 2.64 Å, 6 Rh at 2.73 Å and 3 Pt at 2.75 Å [cuboctahedron]", "Ir": "3 Rh at 2.64 Å, 6 Ir at 2.73 Å and 3 Pd at 2.77 Å [anticuboctahedron]", "Pd": "6 Pd at 2.73 Å, 3 Ir at 2.77 Å and 3 Pt at 2.82 Å [anticuboctahedron]", "Pt": "6 Pt at 2.73 Å, 3 Rh at 2.75 Å and 3 Pd at 2.82 Å [cuboctahedron]"}, "lowest_mixture_of_other_formulas": [{"formula": "Pd5Pt3", "space_group": "R-3m", "share_of_atoms": 0.333, "formation_energy_eV_per_atom": -0.035, "structure_is_from": "Alexandria"}, {"formula": "Rh2IrPt", "space_group": "P4/mmm", "share_of_atoms": 0.333, "formation_energy_eV_per_atom": -0.05, "structure_is_from": "our own calculations"}, {"formula": "RhIr2", "space_group": "Immm", "share_of_atoms": 0.25, "formation_energy_eV_per_atom": -0.027, "structure_is_from": "Alexandria"}, {"formula": "PdPt", "space_group": "R-3m", "share_of_atoms": 0.083, "formation_energy_eV_per_atom": -0.04, "structure_is_from": "the Materials Project"}], "energy_above_that_mixture_meV_per_atom": 60}, "structure": {"cell": {"a": 2.734, "c": 26.951}, "sites": [["Rh", "3a", 0, 0, 0], ["Ir", "3a", 0, 0, 0.4117], ["Pd", "3a", 0, 0, 0.1627], ["Pt", "3a", 0, 0, 0.5829]], "relaxed_in": "r²SCAN", "before_relaxation": {"source": "a calculated one from the Alexandria database", "space_group": "R3m", "cell": {"a": 2.759, "c": 27.159}, "sites": [["Rh", "3a", 0, 0, 0], ["Ir", "3a", 0, 0, 0.4121], ["Pd", "3a", 0, 0, 0.1629], ["Pt", "3a", 0, 0, 0.5829]]}}, "notes_on_the_results": {"notes": ["The formation energy is relative to fcc Rh, fcc Ir, fcc Pd (ferromagnetic in r²SCAN, unlike the real metal; the moments lower that metal by about 10 meV per Pd atom) and fcc Pt.", "No lower state came from starting with parallel or opposed spins."]}, "run_times": {"relaxation_and_ground_state": ["The learned potential PET-MAD, first guess at the structure, which DFT may not use (4 atoms): 9 s on 4 vCPUs (Intel Xeon).", "Our DFT code, r²SCAN single point, 15 runs: from 8 s (4 atoms, 675 k-points, light settings) to 23 s (8 atoms, 361 k-points, spin-polarised, light settings) on 4 vCPUs (AMD EPYC), summing to 3.2 min.", "Our DFT code, r²SCAN single point, 2 runs (8 atoms, 392 k-points, spin-polarised, light settings): 15 to 17 s each on 16 vCPUs (AMD EPYC).", "Our DFT code, r²SCAN relaxation (4 atoms, 784 k-points, 4 steps): 14 s on 4 vCPUs (AMD EPYC).", "Our DFT code, r²SCAN relaxation (4 atoms, 3,456 k-points, 5 steps): 17 s on 16 vCPUs (AMD EPYC).", "Our DFT code, r²SCAN single point with band energies (4 atoms, 784 k-points, bands at 338 k-points): 20 s on 4 vCPUs (AMD EPYC).", "Our DFT code, r²SCAN single point with density of states (4 atoms, 2,646 k-points): 30 s on 4 vCPUs (AMD EPYC).", "Our DFT code, r²SCAN+SOC single point with density of states (4 atoms, 2,646 k-points): 34 s on 16 vCPUs (AMD EPYC).", "Together these used 40 vCPU-minutes."]}}